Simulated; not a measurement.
{"formula": "RbK2AgO", "space_group": "P4/mmm", "property": "Bader charges", "method": {"name": "r²SCAN+rVV10, with Bader's analysis of the density", "program": "our DFT code", "known_error": "In our tests on over 100 crystals, our DFT code's and VASP's mean charges of an element differed by 0.01 e in the median, and by about 0.3 e at most, in perchlorates, where our DFT code's match a calculation with all the electrons."}, "notes": ["A Bader charge is not an oxidation state: in a salt it's usually smaller, and in an alloy it also counts how the atoms share the space.", "Our own script averages the atoms' charges, and gives any maximum of the density on a bond between two like atoms of a non-metal or metalloid to those atoms.", "The remaining notes are on the crystal's structure and ground state.", "r²SCAN+rVV10 puts Cu's and Ag's filled d levels too high, so such a compound's gap is typically 0.6 to 1.1 eV too narrow, and can close."], "values": {"mean_charges_e": {"Rb": 0.73, "K": 0.76, "Ag": -0.77, "O": -1.49}, "mean_basin_volumes_Å3": {"Rb": 29.5, "K": 23.7, "Ag": 54.0, "O": 21.9}}, "structure": {"cell": {"a": 5.249, "c": 5.545}, "sites": [["Rb", "1a", 0, 0, 0], ["K", "2e", 0, 0.5, 0.5], ["Ag", "1c", 0.5, 0.5, 0], ["O", "1b", 0, 0, 0.5]], "relaxed_in": "r²SCAN+rVV10", "starting_structure": "a calculated one from the Alexandria database"}, "ground_state": {"method": "r²SCAN+rVV10", "program": "our DFT code", "energy_above_hull_meV_per_atom": 115, "magnetic_order": "none"}, "run_times": {"this_property": ["Our DFT code, r²SCAN+rVV10 single point with Bader charges (5 atoms, 250 k-points): 19 s on 4 vCPUs (Intel Xeon)."]}}